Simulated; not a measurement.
{"material": "amorphous B₀.₉La₀.₁O₁.₅ on GaN", "family": "amorphous insulators on GaN and silicon carbide", "design": {"channel": "GaN", "host": "B", "guest": "La", "share": 0.1, "nitrogen": 0}, "what": "one periodic stack of amorphous B₀.₉La₀.₁O₁.₅ and GaN(0001), with two interfaces", "formula": "Ga120La5B47H18N120O87", "method": "Quenched from the melt with the learned potential PET-MAD, and partly relaxed in r²SCAN with the channel's inner planes held. The barriers use this stack's line-up, HSE06 edges for the channel, and dielectric-dependent PBE0 edges for the vibrating glass. The channel is two mirrored halves, whose backs are capped with hydrogen and face each other across a gap.", "check_against_measurements": {"summary": "Barriers for holes were compared with 18 photoemission values from three groups, mostly of simple oxides on GaN. A change of insulator within one group's values was 0.63 eV off, against 1.03 eV for predicting no change, but among the metal oxides alone it was hardly better than predicting no change. Barriers for electrons failed the same check (1.6 eV off, no better than no change), and oxynitrides, the interface's own dipole and the other properties are unchecked.", "properties": {"barrier for holes": {"bar": "missed, with an error in a change of 0.63 eV, where 0.5 was allowed and predicting no change gives 1.03", "least_change_taken_as_resolved": "0.65 eV"}}, "failed": {"barrier for electrons": "an error in a change of 1.63 eV, against a bar of 0.50 and 1.60 for predicting no change"}}, "known_limit": "Against 12 measured cases on GaN and SiC, ten of this method's conduction edges were within about 0.8 eV, as often high as low. MgO's was about 3 eV too low, and that of an oxide of Al and Ti 1.5 eV too high. So a change in the barrier for electrons between insulators was no better than predicting none.", "caveats": ["By our own rule, a cell is partly crystallised if its cations' strongest Bragg peak is over half a perfect crystal's. Glassy ones have 0.15 to 0.4 of it, and some lie between.", "The hybrid's gaps of these glasses can miss those of real films by about 2 eV either way. Silica's is 9.9 eV against a measured 8.9 (Afanas'ev and Stesmans, 2000), and MgO's barriers on GaN are 2.3 eV for holes and 0.1 for electrons, against a measured 1.2 and 2.8 (Supardan and colleagues, 2019)."], "quench_ps": 13.8, "partly_crystallised": false, "strongest_bragg_peak_of_the_cations": 0.15, "barriers_ev": {"electrons": 3.556, "holes": 2.002}, "r2scan_gap_at_one_k_point_ev": 2.136, "largest_force_left_ev_angstrom": 0.162, "structure_from_learned_potential": {"lattice_angstrom": [[9.567, 5.524, 0.0], [-9.567, 5.524, 0.0], [0.0, 0.0, 47.585]], "sites_fractional": [["Ga", 0.0046, 0.5049, 0.5894], ["Ga", 0.1644, 0.839, 0.5867], ["Ga", 0.9997, 0.9986, 0.5883], ["Ga", 0.1688, 0.3259, 0.5904], ["Ga", 0.3335, 0.6622, 0.5879], ["Ga", 0.336, 0.169, 0.5863], ["Ga", 0.4981, 0.5049, 0.5899], ["Ga", 0.6734, 0.8397, 0.5916], ["Ga", 0.4985, 0.9955, 0.5893], ["Ga", 0.6682, 0.3307, 0.5903], ["Ga", 0.8319, 0.6622, 0.5885], ["Ga", 0.8322, 0.1624, 0.5908], ["N", 0.1704, 0.6724, 0.5759], ["N", 0.3337, 1.0, 0.5754], ["N", 0.1661, 0.1632, 0.5745], ["N", 0.3287, 0.4947, 0.575], ["N", 0.5011, 0.8292, 0.5768], ["N", 0.5049, 0.3396, 0.5767], ["N", 0.6684, 0.6694, 0.5773], ["N", 0.8362, 0.0006, 0.575], ["N", 0.6651, 0.1617, 0.5764], ["N", 0.8351, 0.4958, 0.5757], ["N", 0.9963, 0.8305, 0.5746], ["N", 0.0029, 0.3353, 0.5789], ["Ga", 0.1672, 0.6671, 0.5346], ["Ga", 0.3337, 0.9999, 0.5343], ["Ga", 0.1658, 0.1662, 0.5343], ["Ga", 0.3325, 0.4985, 0.5347], ["Ga", 0.501, 0.8329, 0.5354], ["Ga", 0.5019, 0.3354, 0.5352], ["Ga", 0.667, 0.6678, 0.5357], ["Ga", 0.8334, 0.9998, 0.5349], ["Ga", 0.667, 0.1661, 0.5355], ["Ga", 0.8335, 0.4991, 0.5349], ["Ga", 0.999, 0.8332, 0.5342], ["Ga", 0.0004, 0.3332, 0.5361], ["N", 0.0, 0.5, 0.5216], ["N", 0.1667, 0.8333, 0.5216], ["N", 0.0, 0.0, 0.5216], ["N", 0.1667, 0.3333, 0.5216], ["N", 0.3333, 0.6667, 0.5216], ["N", 0.3333, 0.1667, 0.5216], ["N", 0.5, 0.5, 0.5216], ["N", 0.6667, 0.8333, 0.5216], ["N", 0.5, 0.0, 0.5216], ["N", 0.6667, 0.3333, 0.5216], ["N", 0.8333, 0.6667, 0.5216], ["N", 0.8333, 0.1667, 0.5216], ["Ga", 0.0, 0.5, 0.4805], ["Ga", 0.1667, 0.8333, 0.4805], ["Ga", 0.0, 0.0, 0.4805], ["Ga", 0.1667, 0.3333, 0.4805], ["Ga", 0.3333, 0.6667, 0.4805], ["Ga", 0.3333, 0.1667, 0.4805], ["Ga", 0.5, 0.5, 0.4805], ["Ga", 0.6667, 0.8333, 0.4805], ["Ga", 0.5, 0.0, 0.4805], ["Ga", 0.6667, 0.3333, 0.4805], ["Ga", 0.8333, 0.6667, 0.4805], ["Ga", 0.8333, 0.1667, 0.4805], ["N", 0.1667, 0.6667, 0.467], ["N", 0.3333, 1.0, 0.467], ["N", 0.1667, 0.1667, 0.467], ["N", 0.3333, 0.5, 0.467], ["N", 0.5, 0.8333, 0.467], ["N", 0.5, 0.3333, 0.467], ["N", 0.6667, 0.6667, 0.467], ["N", 0.8333, 1.0, 0.467], ["N", 0.6667, 0.1667, 0.467], ["N", 0.8333, 0.5, 0.467], ["N", 0.0, 0.8333, 0.467], ["N", 1.0, 0.3333, 0.467], ["Ga", 0.1667, 0.6667, 0.4259], ["Ga", 0.3333, 1.0, 0.4259], ["Ga", 0.1667, 0.1667, 0.4259], ["Ga", 0.3333, 0.5, 0.4259], ["Ga", 0.5, 0.8333, 0.4259], ["Ga", 0.5, 0.3333, 0.4259], ["Ga", 0.6667, 0.6667, 0.4259], ["Ga", 0.8333, 1.0, 0.4259], ["Ga", 0.6667, 0.1667, 0.4259], ["Ga", 0.8333, 0.5, 0.4259], ["Ga", 0.0, 0.8333, 0.4259], ["Ga", 1.0, 0.3333, 0.4259], ["N", 0.0, 0.5, 0.4124], ["N", 0.1667, 0.8333, 0.4124], ["N", 0.0, 0.0, 0.4124], ["N", 0.1667, 0.3333, 0.4124], ["N", 0.3333, 0.6667, 0.4124], ["N", 0.3333, 0.1667, 0.4124], ["N", 0.5, 0.5, 0.4124], ["N", 0.6667, 0.8333, 0.4124], ["N", 0.5, 0.0, 0.4124], ["N", 0.6667, 0.3333, 0.4124], ["N", 0.8333, 0.6667, 0.4124], ["N", 0.8333, 0.1667, 0.4124], ["Ga", 0.0, 0.5, 0.3713], ["Ga", 0.1667, 0.8333, 0.3713], ["Ga", 0.0, 0.0, 0.3713], ["Ga", 0.1667, 0.3333, 0.3713], ["Ga", 0.3333, 0.6667, 0.3713], ["Ga", 0.3333, 0.1667, 0.3713], ["Ga", 0.5, 0.5, 0.3713], ["Ga", 0.6667, 0.8333, 0.3713], ["Ga", 0.5, 0.0, 0.3713], ["Ga", 0.6667, 0.3333, 0.3713], ["Ga", 0.8333, 0.6667, 0.3713], ["Ga", 0.8333, 0.1667, 0.3713], ["N", 0.1667, 0.6667, 0.3579], ["N", 0.3333, 1.0, 0.3579], ["N", 0.1667, 0.1667, 0.3579], ["N", 0.3333, 0.5, 0.3579], ["N", 0.5, 0.8333, 0.3579], ["N", 0.5, 0.3333, 0.3579], ["N", 0.6667, 0.6667, 0.3579], ["N", 0.8333, 1.0, 0.3579], ["N", 0.6667, 0.1667, 0.3579], ["N", 0.8333, 0.5, 0.3579], ["N", 0.0, 0.8333, 0.3579], ["N", 1.0, 0.3333, 0.3579], ["H", 0.3333, 1.0, 0.3364], ["H", 0.1667, 0.1667, 0.3364], ["H", 0.3333, 0.5, 0.3364], ["H", 0.5, 0.8333, 0.3364], ["H", 0.6667, 0.6667, 0.3364], ["H", 0.6667, 0.1667, 0.3364], ["H", 0.8333, 0.5, 0.3364], ["H", 0.0, 0.8333, 0.3364], ["H", 1.0, 0.3333, 0.3364], ["Ga", 0.9956, 0.4925, 0.9967], ["Ga", 0.165, 0.8358, 0.9992], ["Ga", 0.9961, 0.9983, 0.0013], ["Ga", 0.1725, 0.337, 0.0014], ["Ga", 0.3313, 0.6651, 0.9995], ["Ga", 0.3324, 0.1726, 0.9987], ["Ga", 0.5087, 0.511, 0.9986], ["Ga", 0.6644, 0.8336, 0.0024], ["Ga", 0.4966, 0.995, 0.9995], ["Ga", 0.6635, 0.3375, 0.0007], ["Ga", 0.8374, 0.6699, 0.0008], ["Ga", 0.8331, 0.17, 0.9999], ["N", 0.1618, 0.665, 0.0114], ["N", 0.3335, 0.0047, 0.0118], ["N", 0.1637, 0.1662, 0.0132], ["N", 0.3388, 0.5025, 0.0136], ["N", 0.4951, 0.8295, 0.0145], ["N", 0.4979, 0.3388, 0.0131], ["N", 0.6722, 0.67, 0.0145], ["N", 0.8314, 0.0031, 0.0136], ["N", 0.6628, 0.1674, 0.0125], ["N", 0.8348, 0.5005, 0.0128], ["N", 0.0007, 0.8354, 0.0153], ["N", 0.0037, 0.3332, 0.0135], ["Ga", 0.1653, 0.6661, 0.0533], ["Ga", 0.3332, 0.0007, 0.0537], ["Ga", 0.1664, 0.1665, 0.0545], ["Ga", 0.335, 0.5009, 0.0545], ["Ga", 0.4988, 0.8324, 0.0549], ["Ga", 0.4996, 0.3345, 0.0542], ["Ga", 0.6674, 0.6664, 0.055], ["Ga", 0.8334, 0.0008, 0.0547], ["Ga", 0.6659, 0.1665, 0.0541], ["Ga", 0.8345, 0.5004, 0.0541], ["Ga", 0.0002, 0.8333, 0.0552], ["Ga", 0.0006, 0.3338, 0.0544], ["N", 0.0, 0.5, 0.068], ["N", 0.1667, 0.8333, 0.068], ["N", 0.0, 0.0, 0.068], ["N", 0.1667, 0.3333, 0.068], ["N", 0.3333, 0.6667, 0.068], ["N", 0.3333, 0.1667, 0.068], ["N", 0.5, 0.5, 0.068], ["N", 0.6667, 0.8333, 0.068], ["N", 0.5, 0.0, 0.068], ["N", 0.6667, 0.3333, 0.068], ["N", 0.8333, 0.6667, 0.068], ["N", 0.8333, 0.1667, 0.068], ["Ga", 0.0, 0.5, 0.1092], ["Ga", 0.1667, 0.8333, 0.1092], ["Ga", 0.0, 0.0, 0.1092], ["Ga", 0.1667, 0.3333, 0.1092], ["Ga", 0.3333, 0.6667, 0.1092], ["Ga", 0.3333, 0.1667, 0.1092], ["Ga", 0.5, 0.5, 0.1092], ["Ga", 0.6667, 0.8333, 0.1092], ["Ga", 0.5, 0.0, 0.1092], ["Ga", 0.6667, 0.3333, 0.1092], ["Ga", 0.8333, 0.6667, 0.1092], ["Ga", 0.8333, 0.1667, 0.1092], ["N", 0.1667, 0.6667, 0.1226], ["N", 0.3333, 1.0, 0.1226], ["N", 0.1667, 0.1667, 0.1226], ["N", 0.3333, 0.5, 0.1226], ["N", 0.5, 0.8333, 0.1226], ["N", 0.5, 0.3333, 0.1226], ["N", 0.6667, 0.6667, 0.1226], ["N", 0.8333, 1.0, 0.1226], ["N", 0.6667, 0.1667, 0.1226], ["N", 0.8333, 0.5, 0.1226], ["N", 0.0, 0.8333, 0.1226], ["N", 1.0, 0.3333, 0.1226], ["Ga", 0.1667, 0.6667, 0.1637], ["Ga", 0.3333, 1.0, 0.1637], ["Ga", 0.1667, 0.1667, 0.1637], ["Ga", 0.3333, 0.5, 0.1637], ["Ga", 0.5, 0.8333, 0.1637], ["Ga", 0.5, 0.3333, 0.1637], ["Ga", 0.6667, 0.6667, 0.1637], ["Ga", 0.8333, 1.0, 0.1637], ["Ga", 0.6667, 0.1667, 0.1637], ["Ga", 0.8333, 0.5, 0.1637], ["Ga", 0.0, 0.8333, 0.1637], ["Ga", 1.0, 0.3333, 0.1637], ["N", 0.0, 0.5, 0.1772], ["N", 0.1667, 0.8333, 0.1772], ["N", 0.0, 0.0, 0.1772], ["N", 0.1667, 0.3333, 0.1772], ["N", 0.3333, 0.6667, 0.1772], ["N", 0.3333, 0.1667, 0.1772], ["N", 0.5, 0.5, 0.1772], ["N", 0.6667, 0.8333, 0.1772], ["N", 0.5, 0.0, 0.1772], ["N", 0.6667, 0.3333, 0.1772], ["N", 0.8333, 0.6667, 0.1772], ["N", 0.8333, 0.1667, 0.1772], ["Ga", 0.0, 0.5, 0.2183], ["Ga", 0.1667, 0.8333, 0.2183], ["Ga", 0.0, 0.0, 0.2183], ["Ga", 0.1667, 0.3333, 0.2183], ["Ga", 0.3333, 0.6667, 0.2183], ["Ga", 0.3333, 0.1667, 0.2183], ["Ga", 0.5, 0.5, 0.2183], ["Ga", 0.6667, 0.8333, 0.2183], ["Ga", 0.5, 0.0, 0.2183], ["Ga", 0.6667, 0.3333, 0.2183], ["Ga", 0.8333, 0.6667, 0.2183], ["Ga", 0.8333, 0.1667, 0.2183], ["N", 0.1667, 0.6667, 0.2318], ["N", 0.3333, 1.0, 0.2318], ["N", 0.1667, 0.1667, 0.2318], ["N", 0.3333, 0.5, 0.2318], ["N", 0.5, 0.8333, 0.2318], ["N", 0.5, 0.3333, 0.2318], ["N", 0.6667, 0.6667, 0.2318], ["N", 0.8333, 1.0, 0.2318], ["N", 0.6667, 0.1667, 0.2318], ["N", 0.8333, 0.5, 0.2318], ["N", 0.0, 0.8333, 0.2318], ["N", 1.0, 0.3333, 0.2318], ["H", 0.3333, 1.0, 0.2532], ["H", 0.1667, 0.1667, 0.2532], ["H", 0.3333, 0.5, 0.2532], ["H", 0.5, 0.8333, 0.2532], ["H", 0.6667, 0.6667, 0.2532], ["H", 0.6667, 0.1667, 0.2532], ["H", 0.8333, 0.5, 0.2532], ["H", 0.0, 0.8333, 0.2532], ["H", 1.0, 0.3333, 0.2532], ["La", 0.0821, 0.1227, 0.7017], ["B", 0.8187, 0.603, 0.7169], ["O", 0.5492, 0.3985, 0.8324], ["O", 0.2809, 0.7831, 0.6535], ["O", 0.6677, 0.9869, 0.8717], ["O", 0.1281, 0.2451, 0.7607], ["B", 0.2721, 0.372, 0.7553], ["B", 0.8098, 0.103, 0.8081], ["O", 0.3421, 0.3386, 0.7342], ["B", 0.4283, 0.273, 0.832], ["O", 0.7147, 0.9825, 0.8195], ["O", 0.8789, 0.7069, 0.9618], ["O", 0.3347, 0.4981, 0.6671], ["O", 0.1207, 0.3394, 0.6907], ["O", 0.5353, 0.1434, 0.9421], ["O", 0.9011, 0.6236, 0.6949], ["O", 0.7093, 0.221, 0.6697], ["O", 0.2789, 0.2027, 0.6668], ["O", 0.4138, 0.1537, 0.843], ["O", 0.0341, 0.356, 0.7877], ["O", 0.431, 0.8369, 0.8859], ["O", 0.5983, 0.9922, 0.9185], ["O", 0.9718, 0.4304, 0.9604], ["B", 0.2076, 0.6379, 0.6455], ["O", 0.5159, 0.2522, 0.6613], ["O", 0.5065, 0.2565, 0.7282], ["B", 0.0032, 0.8639, 0.8893], ["O", 0.9616, 0.4804, 0.8156], ["B", 0.9851, 0.7767, 0.7529], ["B", 0.2573, 0.2293, 0.639], ["O", 0.7935, 0.7619, 0.7941], ["La", 0.8306, 0.994, 0.928], ["O", 0.0954, 0.8726, 0.7367], ["O", 0.6863, 0.918, 0.7576], ["O", 0.6149, 0.6288, 0.8447], ["O", 0.667, 0.4915, 0.8765], ["O", 0.7538, 0.1139, 0.7076], ["B", 0.6081, 0.8689, 0.7326], ["O", 0.1828, 0.4839, 0.9218], ["O", 0.4822, 0.9323, 0.9631], ["B", 0.9986, 0.8402, 0.9606], ["B", 0.0154, 0.7192, 0.8719], ["O", 0.6976, 0.3189, 0.6271], ["B", 0.3012, 0.3075, 0.9472], ["O", 0.2273, 0.3718, 0.9601], ["O", 0.5549, 0.569, 0.9604], ["O", 0.2972, 0.6206, 0.962], ["B", 0.378, 0.1539, 0.6581], ["O", 0.8805, 0.641, 0.8212], ["B", 0.7858, 0.0086, 0.6409], ["O", 0.8179, 0.0118, 0.6701], ["O", 0.3255, 0.1688, 0.6248], ["B", 0.6111, 0.9675, 0.843], ["O", 0.3276, 0.9194, 0.7306], ["B", 0.887, 0.3058, 0.945], ["O", 0.1288, 0.8581, 0.9622], ["B", 0.5645, 0.9423, 0.8915], ["O", 0.274, 0.0003, 0.7733], ["B", 0.9452, 0.3577, 0.808], ["O", 0.6974, 0.8819, 0.629], ["B", 0.0014, 0.6831, 0.6296], ["O", 0.3799, 0.8582, 0.7755], ["La", 0.7306, 0.5443, 0.9209], ["O", 0.3467, 0.3436, 0.9196], ["B", 0.7303, 0.2175, 0.6975], ["O", 0.8438, 0.134, 0.6277], ["O", 0.8443, 0.2306, 0.8183], ["O", 0.8252, 0.1711, 0.9615], ["O", 0.2651, 0.1017, 0.7293], ["O", 0.1282, 0.6167, 0.7331], ["B", 0.3327, 0.3889, 0.8079], ["O", 0.0082, 0.6106, 0.8574], ["B", 0.0262, 0.2401, 0.7762], ["B", 0.2343, 0.5016, 0.9482], ["O", 0.1546, 0.5523, 0.6696], ["O", 0.7713, 0.3094, 0.9289], ["O", 0.1965, 0.2965, 0.6279], ["B", 0.4213, 0.7534, 0.8636], ["B", 0.0485, 0.9185, 0.6436], ["O", 0.3153, 0.2651, 0.8173], ["B", 0.889, 0.724, 0.7987], ["O", 0.1402, 0.2918, 0.8938], ["O", 0.4597, 0.9743, 0.6266], ["B", 0.325, 0.9337, 0.789], ["O", 0.0647, 0.5999, 0.6282], ["B", 0.2828, 0.3495, 0.8955], ["O", 0.6752, 0.7245, 0.9223], ["B", 0.1992, 0.4564, 0.6768], ["B", 0.35, 0.5049, 0.8549], ["B", 0.1839, 0.5461, 0.7391], ["O", 0.9781, 0.9567, 0.9624], ["O", 0.2529, 0.486, 0.7436], ["O", 0.3582, 0.4088, 0.8716], ["B", 0.9492, 0.5777, 0.8311], ["O", 0.6639, 0.8249, 0.9639], ["La", 0.1308, 0.7671, 0.6944], ["B", 0.4368, 0.0512, 0.8332], ["O", 0.071, 0.8578, 0.8645], ["B", 0.6544, 0.2697, 0.9446], ["O", 0.5615, 0.0612, 0.8383], ["O", 0.9593, 0.2715, 0.922], ["O", 0.0993, 0.8287, 0.6291], ["B", 0.8308, 0.0012, 0.7569], ["O", 0.0028, 0.7683, 0.781], ["O", 0.0121, 0.9915, 0.6266], ["O", 0.7321, 0.3103, 0.7165], ["B", 0.6396, 0.358, 0.7208], ["O", 0.3338, 0.01, 0.6633], ["O", 0.0509, 0.9191, 0.6715], ["B", 0.3627, 0.9254, 0.6466], ["O", 0.3362, 0.944, 0.8172], ["O", 0.4676, 0.8149, 0.7337], ["O", 0.9558, 0.7175, 0.8981], ["B", 0.3767, 0.2375, 0.7318], ["B", 0.7444, 0.999, 0.6939], ["O", 0.4781, 0.5437, 0.6264], ["O", 0.3262, 0.2213, 0.9618], ["O", 0.6803, 0.4942, 0.7192], ["B", 0.2437, 0.9765, 0.7443], ["B", 0.3906, 0.8654, 0.7469], ["O", 0.8893, 0.1062, 0.7818], ["O", 0.6543, 0.3673, 0.9623], ["B", 0.3753, 0.5452, 0.6407], ["O", 0.3405, 0.613, 0.8663], ["O", 0.9759, 0.9542, 0.9002], ["O", 0.5002, 0.8162, 0.84], ["B", 0.0897, 0.3499, 0.9126], ["O", 0.8606, 0.687, 0.7408], ["O", 0.3537, 0.4301, 0.7807], ["O", 0.2954, 0.6046, 0.6271], ["B", 0.6142, 0.5095, 0.8525], ["La", 0.5791, 0.7072, 0.805], ["O", 0.8672, 0.6385, 0.6256], ["O", 0.34, 0.492, 0.8259], ["B", 0.5335, 0.0183, 0.9414], ["B", 0.6253, 0.7035, 0.9492], ["O", 0.6677, 0.8731, 0.7072], ["B", 0.6398, 0.2651, 0.6521], ["O", 0.9171, 0.0134, 0.7376]]}, "structure_after_r2scan": {"lattice_angstrom": [[9.567, 5.524, 0.0], [-9.567, 5.524, 0.0], [0.0, 0.0, 47.585]], "sites_fractional": [["Ga", 0.0037, 0.5032, 0.5897], ["Ga", 0.1649, 0.8388, 0.5866], ["Ga", 0.9994, 0.9975, 0.5886], ["Ga", 0.1681, 0.3249, 0.5903], ["Ga", 0.3328, 0.6619, 0.5887], ["Ga", 0.3347, 0.1685, 0.5859], ["Ga", 0.4975, 0.5042, 0.5903], ["Ga", 0.6712, 0.838, 0.5918], ["Ga", 0.4957, 0.9941, 0.5898], ["Ga", 0.6673, 0.3305, 0.5901], ["Ga", 0.8318, 0.6619, 0.5888], ["Ga", 0.8308, 0.1605, 0.5918], ["N", 0.1698, 0.671, 0.5761], ["N", 0.3334, 0.0, 0.575], ["N", 0.1645, 0.1622, 0.5743], ["N", 0.3282, 0.4949, 0.5753], ["N", 0.4998, 0.8285, 0.5769], ["N", 0.504, 0.3394, 0.5766], ["N", 0.6682, 0.6685, 0.5775], ["N", 0.8354, 0.9997, 0.5755], ["N", 0.6641, 0.1603, 0.5769], ["N", 0.8352, 0.4956, 0.5758], ["N", 0.996, 0.8298, 0.5745], ["N", 0.0012, 0.3331, 0.5792], ["Ga", 0.1673, 0.6671, 0.5348], ["Ga", 0.3339, 0.9999, 0.5342], ["Ga", 0.1654, 0.1661, 0.5342], ["Ga", 0.3325, 0.4987, 0.5349], ["Ga", 0.5007, 0.8328, 0.5356], ["Ga", 0.5018, 0.3355, 0.5352], ["Ga", 0.667, 0.6677, 0.5358], ["Ga", 0.8334, 0.9998, 0.5352], ["Ga", 0.6667, 0.1656, 0.5358], ["Ga", 0.8336, 0.4993, 0.535], ["Ga", 0.9988, 0.8333, 0.5342], ["Ga", 0.9999, 0.3327, 0.5362], ["N", 0.0, 0.5, 0.5216], ["N", 0.1667, 0.8333, 0.5216], ["N", 0.0, 0.0, 0.5216], ["N", 0.1667, 0.3333, 0.5216], ["N", 0.3333, 0.6667, 0.5216], ["N", 0.3333, 0.1667, 0.5216], ["N", 0.5, 0.5, 0.5216], ["N", 0.6667, 0.8333, 0.5216], ["N", 0.5, 0.0, 0.5216], ["N", 0.6667, 0.3333, 0.5216], ["N", 0.8333, 0.6667, 0.5216], ["N", 0.8333, 0.1667, 0.5216], ["Ga", 0.0, 0.5, 0.4805], ["Ga", 0.1667, 0.8333, 0.4805], ["Ga", 0.0, 0.0, 0.4805], ["Ga", 0.1667, 0.3333, 0.4805], ["Ga", 0.3333, 0.6667, 0.4805], ["Ga", 0.3333, 0.1667, 0.4805], ["Ga", 0.5, 0.5, 0.4805], ["Ga", 0.6667, 0.8333, 0.4805], ["Ga", 0.5, 0.0, 0.4805], ["Ga", 0.6667, 0.3333, 0.4805], ["Ga", 0.8333, 0.6667, 0.4805], ["Ga", 0.8333, 0.1667, 0.4805], ["N", 0.1667, 0.6667, 0.467], ["N", 0.3333, 1.0, 0.467], ["N", 0.1667, 0.1667, 0.467], ["N", 0.3333, 0.5, 0.467], ["N", 0.5, 0.8333, 0.467], ["N", 0.5, 0.3333, 0.467], ["N", 0.6667, 0.6667, 0.467], ["N", 0.8333, 1.0, 0.467], ["N", 0.6667, 0.1667, 0.467], ["N", 0.8333, 0.5, 0.467], ["N", 0.0, 0.8333, 0.467], ["N", 1.0, 0.3333, 0.467], ["Ga", 0.1667, 0.6667, 0.4259], ["Ga", 0.3333, 1.0, 0.4259], ["Ga", 0.1667, 0.1667, 0.4259], ["Ga", 0.3333, 0.5, 0.4259], ["Ga", 0.5, 0.8333, 0.4259], ["Ga", 0.5, 0.3333, 0.4259], ["Ga", 0.6667, 0.6667, 0.4259], ["Ga", 0.8333, 1.0, 0.4259], ["Ga", 0.6667, 0.1667, 0.4259], ["Ga", 0.8333, 0.5, 0.4259], ["Ga", 0.0, 0.8333, 0.4259], ["Ga", 1.0, 0.3333, 0.4259], ["N", 0.0, 0.5, 0.4124], ["N", 0.1667, 0.8333, 0.4124], ["N", 0.0, 0.0, 0.4124], ["N", 0.1667, 0.3333, 0.4124], ["N", 0.3333, 0.6667, 0.4124], ["N", 0.3333, 0.1667, 0.4124], ["N", 0.5, 0.5, 0.4124], ["N", 0.6667, 0.8333, 0.4124], ["N", 0.5, 0.0, 0.4124], ["N", 0.6667, 0.3333, 0.4124], ["N", 0.8333, 0.6667, 0.4124], ["N", 0.8333, 0.1667, 0.4124], ["Ga", 0.0, 0.5, 0.3713], ["Ga", 0.1667, 0.8333, 0.3713], ["Ga", 0.0, 0.0, 0.3713], ["Ga", 0.1667, 0.3333, 0.3713], ["Ga", 0.3333, 0.6667, 0.3713], ["Ga", 0.3333, 0.1667, 0.3713], ["Ga", 0.5, 0.5, 0.3713], ["Ga", 0.6667, 0.8333, 0.3713], ["Ga", 0.5, 0.0, 0.3713], ["Ga", 0.6667, 0.3333, 0.3713], ["Ga", 0.8333, 0.6667, 0.3713], ["Ga", 0.8333, 0.1667, 0.3713], ["N", 0.1667, 0.6667, 0.3579], ["N", 0.3333, 1.0, 0.3579], ["N", 0.1667, 0.1667, 0.3579], ["N", 0.3333, 0.5, 0.3579], ["N", 0.5, 0.8333, 0.3579], ["N", 0.5, 0.3333, 0.3579], ["N", 0.6667, 0.6667, 0.3579], ["N", 0.8333, 1.0, 0.3579], ["N", 0.6667, 0.1667, 0.3579], ["N", 0.8333, 0.5, 0.3579], ["N", 0.0, 0.8333, 0.3579], ["N", 1.0, 0.3333, 0.3579], ["H", 0.3333, 1.0, 0.3364], ["H", 0.1667, 0.1667, 0.3364], ["H", 0.3333, 0.5, 0.3364], ["H", 0.5, 0.8333, 0.3364], ["H", 0.6667, 0.6667, 0.3364], ["H", 0.6667, 0.1667, 0.3364], ["H", 0.8333, 0.5, 0.3364], ["H", 0.0, 0.8333, 0.3364], ["H", 1.0, 0.3333, 0.3364], ["Ga", 0.9959, 0.4918, 0.9968], ["Ga", 0.1657, 0.8364, 0.9993], ["Ga", 0.9961, 0.9991, 0.0016], ["Ga", 0.173, 0.3374, 0.0016], ["Ga", 0.3314, 0.6655, 0.9996], ["Ga", 0.3327, 0.1728, 0.999], ["Ga", 0.5093, 0.5117, 0.9989], ["Ga", 0.6646, 0.8339, 0.0025], ["Ga", 0.4959, 0.9945, 0.0], ["Ga", 0.6637, 0.3381, 0.001], ["Ga", 0.8387, 0.6705, 0.0012], ["Ga", 0.8336, 0.1698, 0.9999], ["N", 0.1617, 0.6652, 0.0115], ["N", 0.3334, 0.0051, 0.0122], ["N", 0.164, 0.1667, 0.0133], ["N", 0.3393, 0.5029, 0.0138], ["N", 0.4954, 0.8292, 0.0147], ["N", 0.4984, 0.3395, 0.0133], ["N", 0.6733, 0.6707, 0.0147], ["N", 0.8314, 0.0032, 0.0139], ["N", 0.6633, 0.1677, 0.0125], ["N", 0.8358, 0.501, 0.013], ["N", 0.0015, 0.8364, 0.0155], ["N", 0.0041, 0.3331, 0.0136], ["Ga", 0.1652, 0.6661, 0.0533], ["Ga", 0.3331, 0.0007, 0.0538], ["Ga", 0.1664, 0.1666, 0.0545], ["Ga", 0.335, 0.501, 0.0545], ["Ga", 0.4988, 0.8323, 0.055], ["Ga", 0.4995, 0.3346, 0.0542], ["Ga", 0.6675, 0.6666, 0.055], ["Ga", 0.8333, 0.0008, 0.0547], ["Ga", 0.6659, 0.1665, 0.054], ["Ga", 0.8346, 0.5006, 0.0541], ["Ga", 0.0002, 0.8334, 0.0553], ["Ga", 0.0006, 0.3337, 0.0544], ["N", 0.0, 0.5, 0.068], ["N", 0.1667, 0.8333, 0.068], ["N", 0.0, 0.0, 0.068], ["N", 0.1667, 0.3333, 0.068], ["N", 0.3333, 0.6667, 0.068], ["N", 0.3333, 0.1667, 0.068], ["N", 0.5, 0.5, 0.068], ["N", 0.6667, 0.8333, 0.068], ["N", 0.5, 0.0, 0.068], ["N", 0.6667, 0.3333, 0.068], ["N", 0.8333, 0.6667, 0.068], ["N", 0.8333, 0.1667, 0.068], ["Ga", 0.0, 0.5, 0.1092], ["Ga", 0.1667, 0.8333, 0.1092], ["Ga", 0.0, 0.0, 0.1092], ["Ga", 0.1667, 0.3333, 0.1092], ["Ga", 0.3333, 0.6667, 0.1092], ["Ga", 0.3333, 0.1667, 0.1092], ["Ga", 0.5, 0.5, 0.1092], ["Ga", 0.6667, 0.8333, 0.1092], ["Ga", 0.5, 0.0, 0.1092], ["Ga", 0.6667, 0.3333, 0.1092], ["Ga", 0.8333, 0.6667, 0.1092], ["Ga", 0.8333, 0.1667, 0.1092], ["N", 0.1667, 0.6667, 0.1226], ["N", 0.3333, 1.0, 0.1226], ["N", 0.1667, 0.1667, 0.1226], ["N", 0.3333, 0.5, 0.1226], ["N", 0.5, 0.8333, 0.1226], ["N", 0.5, 0.3333, 0.1226], ["N", 0.6667, 0.6667, 0.1226], ["N", 0.8333, 1.0, 0.1226], ["N", 0.6667, 0.1667, 0.1226], ["N", 0.8333, 0.5, 0.1226], ["N", 0.0, 0.8333, 0.1226], ["N", 1.0, 0.3333, 0.1226], ["Ga", 0.1667, 0.6667, 0.1637], ["Ga", 0.3333, 1.0, 0.1637], ["Ga", 0.1667, 0.1667, 0.1637], ["Ga", 0.3333, 0.5, 0.1637], ["Ga", 0.5, 0.8333, 0.1637], ["Ga", 0.5, 0.3333, 0.1637], ["Ga", 0.6667, 0.6667, 0.1637], ["Ga", 0.8333, 1.0, 0.1637], ["Ga", 0.6667, 0.1667, 0.1637], ["Ga", 0.8333, 0.5, 0.1637], ["Ga", 0.0, 0.8333, 0.1637], ["Ga", 1.0, 0.3333, 0.1637], ["N", 0.0, 0.5, 0.1772], ["N", 0.1667, 0.8333, 0.1772], ["N", 0.0, 0.0, 0.1772], ["N", 0.1667, 0.3333, 0.1772], ["N", 0.3333, 0.6667, 0.1772], ["N", 0.3333, 0.1667, 0.1772], ["N", 0.5, 0.5, 0.1772], ["N", 0.6667, 0.8333, 0.1772], ["N", 0.5, 0.0, 0.1772], ["N", 0.6667, 0.3333, 0.1772], ["N", 0.8333, 0.6667, 0.1772], ["N", 0.8333, 0.1667, 0.1772], ["Ga", 0.0, 0.5, 0.2183], ["Ga", 0.1667, 0.8333, 0.2183], ["Ga", 0.0, 0.0, 0.2183], ["Ga", 0.1667, 0.3333, 0.2183], ["Ga", 0.3333, 0.6667, 0.2183], ["Ga", 0.3333, 0.1667, 0.2183], ["Ga", 0.5, 0.5, 0.2183], ["Ga", 0.6667, 0.8333, 0.2183], ["Ga", 0.5, 0.0, 0.2183], ["Ga", 0.6667, 0.3333, 0.2183], ["Ga", 0.8333, 0.6667, 0.2183], ["Ga", 0.8333, 0.1667, 0.2183], ["N", 0.1667, 0.6667, 0.2318], ["N", 0.3333, 1.0, 0.2318], ["N", 0.1667, 0.1667, 0.2318], ["N", 0.3333, 0.5, 0.2318], ["N", 0.5, 0.8333, 0.2318], ["N", 0.5, 0.3333, 0.2318], ["N", 0.6667, 0.6667, 0.2318], ["N", 0.8333, 1.0, 0.2318], ["N", 0.6667, 0.1667, 0.2318], ["N", 0.8333, 0.5, 0.2318], ["N", 0.0, 0.8333, 0.2318], ["N", 1.0, 0.3333, 0.2318], ["H", 0.3333, 1.0, 0.2532], ["H", 0.1667, 0.1667, 0.2532], ["H", 0.3333, 0.5, 0.2532], ["H", 0.5, 0.8333, 0.2532], ["H", 0.6667, 0.6667, 0.2532], ["H", 0.6667, 0.1667, 0.2532], ["H", 0.8333, 0.5, 0.2532], ["H", 0.0, 0.8333, 0.2532], ["H", 1.0, 0.3333, 0.2532], ["La", 0.0537, 0.1018, 0.6974], ["B", 0.8046, 0.6004, 0.7237], ["O", 0.5869, 0.4884, 0.8301], ["O", 0.2731, 0.7795, 0.6563], ["O", 0.6657, 0.9927, 0.8736], ["O", 0.13, 0.2453, 0.7655], ["B", 0.2678, 0.3732, 0.7592], ["B", 0.8108, 0.112, 0.8102], ["O", 0.3625, 0.3445, 0.7449], ["B", 0.4878, 0.348, 0.83], ["O", 0.7154, 0.992, 0.8218], ["O", 0.8808, 0.7088, 0.9623], ["O", 0.3319, 0.4916, 0.6674], ["O", 0.1132, 0.3267, 0.689], ["O", 0.5382, 0.1433, 0.9462], ["O", 0.8933, 0.6163, 0.703], ["O", 0.6953, 0.214, 0.6687], ["O", 0.2697, 0.1955, 0.6663], ["O", 0.5185, 0.2536, 0.8407], ["O", 0.0326, 0.3637, 0.7894], ["O", 0.4249, 0.8586, 0.8865], ["O", 0.5973, 0.9954, 0.9202], ["O", 0.9706, 0.4263, 0.9605], ["B", 0.207, 0.6364, 0.647], ["O", 0.5091, 0.256, 0.6605], ["O", 0.49, 0.2466, 0.7246], ["B", 0.0229, 0.866, 0.8924], ["O", 0.9549, 0.4865, 0.8171], ["B", 0.9741, 0.7863, 0.7549], ["B", 0.2523, 0.2242, 0.6384], ["O", 0.8198, 0.7929, 0.8004], ["La", 0.8292, 0.9888, 0.9269], ["O", 0.074, 0.8819, 0.7367], ["O", 0.6837, 0.9274, 0.7604], ["O", 0.6496, 0.6927, 0.8542], ["O", 0.6922, 0.52, 0.8766], ["O", 0.7137, 0.0965, 0.7077], ["B", 0.6011, 0.8803, 0.736], ["O", 0.1799, 0.4817, 0.9222], ["O", 0.4727, 0.9245, 0.964], ["B", 0.9997, 0.8432, 0.9608], ["B", 0.0346, 0.7213, 0.8753], ["O", 0.6934, 0.3233, 0.627], ["B", 0.3007, 0.307, 0.9476], ["O", 0.2251, 0.3698, 0.9604], ["O", 0.5543, 0.5693, 0.9609], ["O", 0.2924, 0.617, 0.9625], ["B", 0.3729, 0.1516, 0.6591], ["O", 0.9123, 0.6728, 0.8258], ["B", 0.7716, 0.001, 0.6418], ["O", 0.7943, 0.9995, 0.6716], ["O", 0.3185, 0.1636, 0.624], ["B", 0.6101, 0.9782, 0.8447], ["O", 0.305, 0.9255, 0.7323], ["B", 0.8869, 0.3011, 0.9449], ["O", 0.1296, 0.8613, 0.9626], ["B", 0.5613, 0.9532, 0.8929], ["O", 0.2525, 0.0256, 0.7724], ["B", 0.945, 0.366, 0.8097], ["O", 0.6878, 0.8753, 0.6294], ["B", 0.0051, 0.6826, 0.6293], ["O", 0.4181, 0.9476, 0.7764], ["La", 0.7407, 0.549, 0.9222], ["O", 0.3466, 0.3438, 0.9203], ["B", 0.7081, 0.2086, 0.6968], ["O", 0.8359, 0.1276, 0.629], ["O", 0.8473, 0.2393, 0.8208], ["O", 0.8274, 0.1672, 0.9614], ["O", 0.2461, 0.1109, 0.7268], ["O", 0.1358, 0.6215, 0.7378], ["B", 0.3435, 0.4214, 0.8102], ["O", 0.0225, 0.6111, 0.8603], ["B", 0.0262, 0.2458, 0.7789], ["B", 0.2311, 0.4988, 0.9486], ["O", 0.1532, 0.5472, 0.6706], ["O", 0.7699, 0.3051, 0.9292], ["O", 0.1929, 0.2944, 0.6277], ["B", 0.4171, 0.7706, 0.8653], ["B", 0.0464, 0.9103, 0.6428], ["O", 0.3615, 0.312, 0.8173], ["B", 0.9108, 0.7474, 0.8027], ["O", 0.1443, 0.2955, 0.8934], ["O", 0.4457, 0.9591, 0.6266], ["B", 0.3437, 0.0075, 0.7882], ["O", 0.0654, 0.5978, 0.6289], ["B", 0.2874, 0.357, 0.8962], ["O", 0.6783, 0.7246, 0.9231], ["B", 0.1948, 0.4474, 0.6764], ["B", 0.3562, 0.5266, 0.8583], ["B", 0.1838, 0.5414, 0.7405], ["O", 0.9765, 0.9577, 0.9628], ["O", 0.2381, 0.4648, 0.7403], ["O", 0.369, 0.4301, 0.8739], ["B", 0.9631, 0.5897, 0.834], ["O", 0.6631, 0.8257, 0.9642], ["La", 0.12, 0.7536, 0.6981], ["B", 0.4824, 0.1212, 0.8319], ["O", 0.0988, 0.862, 0.8688], ["B", 0.6571, 0.27, 0.9458], ["O", 0.5681, 0.0763, 0.8403], ["O", 0.9589, 0.2684, 0.9217], ["O", 0.1029, 0.8286, 0.6278], ["B", 0.8271, 0.0163, 0.7584], ["O", 0.0087, 0.7758, 0.7818], ["O", 0.0098, 0.9876, 0.6271], ["O", 0.72, 0.3092, 0.7148], ["B", 0.6264, 0.3517, 0.7216], ["O", 0.3339, 0.0104, 0.6642], ["O", 0.0414, 0.9, 0.6706], ["B", 0.3549, 0.9198, 0.6478], ["O", 0.367, 0.0504, 0.8151], ["O", 0.4645, 0.8451, 0.7368], ["O", 0.9718, 0.7187, 0.9011], ["B", 0.3673, 0.2388, 0.7325], ["B", 0.7183, 0.9859, 0.6953], ["O", 0.4775, 0.5426, 0.6269], ["O", 0.3275, 0.2224, 0.9623], ["O", 0.6697, 0.4875, 0.7266], ["B", 0.2217, 0.9888, 0.7438], ["B", 0.3956, 0.9073, 0.7489], ["O", 0.8879, 0.1135, 0.7842], ["O", 0.6609, 0.3723, 0.9627], ["B", 0.3747, 0.5435, 0.6413], ["O", 0.3439, 0.6312, 0.8705], ["O", 0.9898, 0.9534, 0.9027], ["O", 0.4944, 0.8289, 0.8413], ["B", 0.0894, 0.3486, 0.9123], ["O", 0.8419, 0.6964, 0.7454], ["O", 0.3303, 0.4575, 0.784], ["O", 0.2976, 0.6075, 0.6283], ["B", 0.6503, 0.5707, 0.8558], ["La", 0.6016, 0.7249, 0.8107], ["O", 0.871, 0.6409, 0.626], ["O", 0.3522, 0.5206, 0.8294], ["B", 0.5307, 0.0158, 0.9433], ["B", 0.6254, 0.7034, 0.9497], ["O", 0.6545, 0.8658, 0.7109], ["B", 0.6319, 0.2657, 0.6515], ["O", 0.9095, 0.0404, 0.7375]]}, "definitions": "The barrier for holes is the channel's valence edge less the insulator's, and that for electrons is the insulator's conduction edge less the channel's. By our own rule, the glass's valence edge passes over one filled level for every 20 anions, which in oxides usually puts it 0.2 to 0.7 eV under the highest, and with nitrogen can put it further. Its conduction edge passes over up to as many empty levels that are spread over fewer than ten atoms.", "run_times": ["r²SCAN and HSE06 on the channel's crystal (4 atoms): 11 s on 16 vCPUs (Intel Xeon).", "melt, quench and vibrations of the glass with PET-MAD, 6 runs (125 atoms): 1,026 to 1,188 s each on 4 vCPUs (Intel Xeon).", "r²SCAN relaxation of the glass in the DFT code, 6 runs (125 atoms): 302 to 1,343 s each on 16 vCPUs (AMD EPYC, Intel Xeon).", "levels of the glass in the DFT code, once with HSE06 and twice with dielectric-dependent PBE0, 6 runs (125 atoms): 295 to 780 s each on 16 vCPUs (Intel Xeon).", "melt and quench of the insulator on the channel with PET-MAD, 10 runs (307 atoms): 1,076 to 1,894 s each on 16 vCPUs (AMD EPYC, Intel Xeon).", "r²SCAN relaxation of the stack in the DFT code, 10 runs (397 atoms): 549 to 1,030 s each on 16 vCPUs (Intel Xeon)."]}